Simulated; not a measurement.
{"formula": "MgVPd2", "space_group": "P4/mmm", "property": "orbital make-up of the electronic states", "method": {"name": "r²SCAN, with Löwdin's projections of the states", "program": "our DFT code", "known_error": "In our tests on 61 crystals, our DFT code and VASP agreed within 0.05 eV on a centre and 1 point on a share nine times in ten, but another choice of orbitals often changes a share by 10 to 60% of itself, and typically moves a centre by 0.1 eV, or by 0.3 for an early metal's d and 0.7 for a metal's p."}, "notes": ["Our DFT code projects the states on free atoms' orbitals, made orthogonal by Löwdin's method, and our own script averages over energy, so counts and shares are approximate.", "A shell's centre is the mean energy of the middle 80% of its filled states, over all its element's atoms, and its marks are the means around their 10% and 90% points. Its count includes its share of the bonds, so a formally empty shell has one too.", "Energies are from the Fermi level, and states are counted down to −12 eV, or −17 for V 3d. A shell may have gaps between its marks, so its centre is a mean and needn't be a level. Weight in a distant band can pull a mark far out, and the centre too.", "Densities of states are of both spins, and are converged to about 5%, except beside narrow peaks and in dips. Those at the Fermi level are averaged over about 0.1 eV, so beside a steep edge they take in its tail.", "The rest of the states lies in shells that aren't named, such as most elements' outer s, or in no orbital, as between the atoms. Most metals' empty p shells aren't projected on, so their neighbours' counts and shares take in part of that weight.", "The remaining notes are on the crystal's structure and ground state.", "r²SCAN can give a metal moments that are too large, or that the real one lacks, and can choose the wrong order."], "values": {"filled_shells": {"V 3d": {"electrons_per_atom": 3.8, "centre_eV": -1.59, "lower_mark_eV": -4.3, "upper_mark_eV": -0.2}, "Pd 4d": {"electrons_per_atom": 9.4, "centre_eV": -3.46, "lower_mark_eV": -4.8, "upper_mark_eV": -2.0}}, "states_at_the_fermi_level_per_eV_per_atom": 0.5, "mean_states_per_eV_per_atom_in_ranges_from_the_fermi_level": {"−1.5 to 0 eV": 0.71, "−0.3 to 0 eV": 0.67, "0 to 0.3 eV": 0.47, "0 to 1.5 eV": 0.62}, "shares_at_the_fermi_level_percent": {"V 3d": 60, "Pd 4d": 19, "the rest": 22}, "states_at_the_fermi_level_per_eV_per_atom_of_its_element": {"V 3d": 1.19, "Pd 4d": 0.18}}, "structure": {"cell": {"a": 2.87, "c": 7.357}, "sites": [["Mg", "1a", 0, 0, 0], ["V", "1b", 0, 0, 0.5], ["Pd", "2h", 0.5, 0.5, 0.2535]], "relaxed_in": "r²SCAN", "starting_structure": "a calculated one from the Alexandria database"}, "ground_state": {"method": "r²SCAN", "program": "our DFT code", "energy_above_hull_meV_per_atom": 48, "magnetic_order": "antiferromagnetic"}, "notes_on_the_results": {"notes": ["Within 1.5 eV of the Fermi level the density of states, per eV and atom and averaged over about 0.1 eV, is highest (1.01) at +0.90 eV. It stays above half of that from +0.53 to +1.33 eV. Within 1.5 eV of the Fermi level it is lowest (0.43) at +0.40 eV."]}, "run_times": {"this_property": ["Our DFT code, r²SCAN single point with density of states (8 atoms, 588 k-points, 3,312-point k-mesh for the density of states, spin-polarised): 1.7 min on 16 vCPUs (Intel Xeon)."]}}